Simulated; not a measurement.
{"formula": "K2YNb5O15", "space_group": "Cmmm", "property": "refractive index and optical absorption", "method": {"name": "r²SCAN by independent particles, moved to HSE06's gap, without excitons, local fields, phonons or spin–orbit coupling", "program": "dft", "known_error": "In our tests on 54 crystals with direct gaps over 1.2 eV, it missed the refractive index measured below the gap by 3% on average, while Abbe numbers were about a quarter too high, and absorption near the edge was often only half the measured."}, "notes": ["The onsets share the error of HSE06's gap. In our tests on 25 oxides of early transition metals to which it gave 2 to 4 eV, HSE06 missed the measured gap, mostly an edge of absorption, by 0.4 eV on average, and was usually too wide.", "Coordinates of k are in the reciprocal axes of the conventional cell.", "The remaining notes are on the crystal's structure and ground state.", "The gap in r²SCAN is typically 20 to 30% too narrow, by our tests."], "values": {"refractive_index_at_long_wavelengths": 2.21, "electronic_permittivity": 4.88, "refractive_index_at_589_nm": 2.3, "refractive_index_at_589_nm_by_polarisation": {"along a": 2.37, "along b": 2.22, "along c": 2.3}, "birefringence_at_long_wavelengths": 0.126, "birefringence_at_589_nm": 0.147, "abbe_number": 18, "onset_of_direct_absorption_at_1_per_μm_eV": 3.9, "onset_above_band_gap_eV": 0.81, "onset_of_direct_absorption_at_10_per_μm_eV": 4.1, "direct_absorption_at_589_nm_per_μm": 0, "efficiency_of_an_ideal_solar_cell_0.5_μm_thick_by_direct_absorption_percent": 0.1}, "structure": {"cell": {"a": 10.312, "b": 15.271, "c": 3.918}, "sites": [["K", "4i", 0, 0.2995, 0], ["Y", "2a", 0, 0, 0], ["Nb", "2c", 0.5, 0, 0.5], ["Nb", "8q", 0.1891, 0.1296, 0.5], ["O", "2b", 0.5, 0, 0], ["O", "4f", 0.25, 0.25, 0.5], ["O", "4h", 0.128, 0, 0.5], ["O", "4j", 0, 0.1617, 0.5], ["O", "8p", 0.1639, 0.1162, 0], ["O", "8q", 0.1346, 0.4073, 0.5]], "relaxed_in": "r²SCAN", "starting_structure": "a calculated one from the Materials Project"}, "ground_state": {"method": "r²SCAN", "program": "dft", "energy_above_hull_meV_per_atom": 17, "magnetic_order": "none"}, "notes_on_the_results": {"notes": ["Every transition is moved up by 0.96 eV, which makes the least direct gap 3.83 eV, as in HSE06. The band gap in HSE06 is 3.09 eV, and without phonons nothing is absorbed between the two.", "The transition across r²SCAN's least direct gap, at the zone-boundary point k = (0, 0, 0.5), is forbidden or nearly so: its Kane energy 2|p|²/m is under 0.01 eV. The first transition at that point whose mean Kane energy is 1 eV or more lies 1.09 eV higher.", "Some polarisation reaches 1 per μm at 3.85 eV, and at 4.21 eV all of them do, a spread of 0.36 eV. By axis, it is first reached at 3.97 eV along a, 4.21 eV along b and 3.85 eV along c.", "Up to 11 eV, the mean ε₂, smoothed, has peaks of 8.0 at 5.1 eV and 4.8 at 10.0 eV.", "Sunlight (AM1.5G) offers 1.4 mA/cm² above the band gap of 3.09 eV, of which a film 500 nm thick on a mirror, with no reflection at its front, absorbs 0.0 by direct transitions. With only the radiative loss of a perfect absorber with that gap, a film's efficiency would be 0.1%. With so indirect a gap a real film also absorbs with a phonon's help, as silicon does, and could be far more efficient."]}, "run_times": {"this_property": ["HSE06 single point with band energies (23 atoms, 54 k-points, bands at 7 k-points): 44 s on 16 vCPUs (AMD EPYC).", "r²SCAN single point with independent-particle optics, 2 runs (23 atoms, 63 k-points): 38 s (1 k-point for the optics, 66 empty bands) and 8.3 min (98 empty bands) on 4 vCPUs (AMD EPYC).", "Together these used 48 vCPU-minutes."]}}